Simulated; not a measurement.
{"formula": "Cu2InAlTe4", "space_group": "I-4", "property": "point defect", "of": {"defect": "F on Te's site"}, "method": {"name": "r²SCAN+rVV10 supercell at one k-point, searched from several starting structures in PBEsol, corrected for its size, and set against HSE06's band edges", "program": "VASP 6.6.1, with our DFT code for the band edges and the permittivity, and pydefect 0.10.1 for the correction", "known_error": "Twenty donors' levels were 0.15 eV from measured ones on average, but the seven deeper than 0.1 eV were 0.4 off and the worst 1.4; formation energies were 0.5 eV off for Schottky and Frenkel pairs, nearly all in halides, and a like calculation of neutral oxygen vacancies was 0.8 eV off."}, "notes": ["Charges from +1 to −1 were calculated, in a supercell of 48 atoms whose images lie 11.4 Å apart. There, at one mean-value k-point, away from Γ, VASP relaxed nine defect structures with PBEsol, and then, with r²SCAN+rVV10, the best at each charge that the defect held. A relaxation stops, often at its first step in the second functional, once it is predicted to gain under 4 meV more in the first or 8 meV in the second, and that gain is counted. One that runs out of steps may have up to 50 meV left. The size correction (after Kumagai and Oba) uses a static permittivity of 11.6 to 11.9 by axis.", "F₂ is taken as no richer than at 1000 K and 1 bar, and all else is at 0 K.", "Only the nearest neighbours are listed, so longer bonds may be left out.", "The remaining notes are on the crystal's structure and ground state.", "r²SCAN+rVV10 puts Cu's and Ag's filled d levels too high, so such a compound's gap is typically 0.6 to 1.1 eV too narrow, and can close.", "With spin–orbit coupling a gap in r²SCAN+rVV10 is usually too narrow, so it needn't be nearer the real one than the gap without."], "caution": "Some of these results are doubtful; see the notes after them.", "values": {"host_band_gap_eV": 1.55, "stable_charges": [1, -1], "further_charges_may_be_stable": true, "transition_levels": [{"charges": "+1/-1", "above_valence_band_eV": 0.53, "below_conduction_band_eV": 1.02}], "formation_energy_with_fermi_level_at_valence_band_top_eV": {"+1": 1.97, "-1": 3.02}, "formation_energy_with_fermi_level_in_mid_gap_eV": 2.25, "growth_for_these_energies": {"favours_the_defect": "most", "chemical_potentials_from_elements_at_0_K_eV": {"F": -4.97, "Te": -0.43}, "in_equilibrium_with": ["solid CuInTe₂ from the Materials Project", "solid Cu₁₀Al₃ (structure by analogy)", "solid AlF₃ from the Materials Project", "solid InTe (structure by analogy)"]}}, "structure": {"cell": {"a": 6.106, "c": 12.182}, "sites": [["Cu", "2a", 0, 0, 0], ["Cu", "2c", 0, 0.5, 0.25], ["In", "2b", 0, 0, 0.5], ["Al", "2d", 0, 0.5, 0.75], ["Te", "8g", 0.2286, 0.2372, 0.1303]], "relaxed_in": "r²SCAN+rVV10", "starting_structure": "a calculated one, made by putting other elements into a structure from the Materials Project or the Crystallography Open Database and relaxing it with the learned potential PET-OMat"}, "ground_state": {"method": "r²SCAN+rVV10", "program": "our DFT code", "energy_above_hull_meV_per_atom": 2, "magnetic_order": "none"}, "notes_on_the_results": {"notes": ["Aligned by the mean electrostatic potential, HSE06's valence-band top lies 0.43 eV below r²SCAN+rVV10's, and its conduction-band bottom 0.13 eV above r²SCAN+rVV10's, whose gap is 0.99 eV with the supercell's settings. These values leave out spin–orbit coupling, which narrows the ground state's gap by 0.18 eV. Unless it is said below, a deep level stays put while those edges move, so its depth changes by that edge's shift.", "The level (+1/−1) takes more than one electron at once, but there the charge 0 lies 0.01 eV higher, so near that a negative U isn't shown.", "At a charge of +1, it has 1 Al at 1.70 Å and 1 In at 2.94 Å, where Te had 2 Cu at 2.57 Å, 1 Al at 2.64 Å and 1 In at 2.80 Å (of which 2 Cu are now 3.63 to 3.85 Å away), and lies 1.0 Å off the site. At a charge of −1, it has 1 Al at 1.69 Å and 1 In at 2.61 Å, where Te had 2 Cu at 2.57 Å, 1 Al at 2.64 Å and 1 In at 2.80 Å (of which 2 Cu are now 3.40 to 3.47 Å away), and lies 1.2 Å off the site, and one In atom has moved 1.4 Å towards the defect's site.", "These energies put the crystal 2 meV per atom above its competing phases of other formulas, which is within the functional's error, so it is taken as level with them, which narrows the chemical potentials' range or fixes them.", "At a charge of +1 the defect can capture an electron from the conduction-band bottom, which frees 1.01 eV. Its luminescence isn't settled, since its level (+1/0) turns on whether one of its orbitals moves with a band edge, which is in doubt, so these numbers are only for information. The atoms then move, by 9.2 amu^½ Å in mass-weighted distance, and give 0.61 eV to phonons, so the emission peaks at 0.41 eV. Of that relaxation, 0.03 eV is the correction for the cell's size, mostly for the ions' polarisation beyond it. The motion and its forces are only those within the cell. By the forces that set off that motion, the phonons' mean energy is 15 meV, and so the Huang–Rhys factor is 39. That makes the band 0.23 eV wide at half its height in the cold, and 0.42 eV at 300 K. The two states' parabolas cross 0.07 eV up, which is the classical barrier to capture without light. Any error in HSE06's gap passes into these energies. This capture is at the level (+1/0), 0.54 eV above the valence-band top and 1.01 eV below the conduction-band bottom. That isn't among the levels above, since the state at a charge of 0 misses being stable by 0.01 eV where it comes nearest. In that state, with one unpaired electron and 50% of the atoms' spin on one In and one Te, it has 1 Al at 1.70 Å and 1 In at 2.63 Å, where Te had 2 Cu at 2.57 Å, 1 Al at 2.64 Å and 1 In at 2.80 Å (of which 2 Cu are now 3.55 to 3.73 Å away), and lies 1.0 Å off the site.", "These numbers aren't settled, and are only for information. With the Fermi level at the valence-band top, the formation energy came out at 2.50 eV at a charge of 0."]}, "run_times": {"this_property": ["Our DFT code, r²SCAN single point, 2 runs (8 atoms): 8 s (4×4×4 k-mesh) and 15 s (200 k-points) on 4 vCPUs (AMD EPYC).", "Our DFT code, r²SCAN single point with band energies, 3 runs (8 atoms): from 12 s (4×4×4 k-mesh, bands at 23 k-points) to 22 s (4×4×4 k-mesh, bands at 62 k-points) on 4 vCPUs (AMD EPYC), summing to 46 s.", "Our DFT code, HSE06 single point with band energies (8 atoms, 75 k-points, bands at 2 k-points): 67 s on 16 vCPUs (AMD EPYC).", "Our DFT code, r²SCAN DFPT Γ-point phonons, permittivity and Born charges with their ground state (8 atoms, 5×5×5 k-mesh, 7×7×7 k-mesh for the density and further k-points of its own for the field's response): 89 s on 16 vCPUs (AMD EPYC).", "pydefect, finite-size charge corrections, 9 runs: 2 to 3 s each on 4 vCPUs, summing to 22 s.", "Its runs, timed or not, include those on the perfect crystal, and any on an element, but not those behind its hull of competing phases."]}}